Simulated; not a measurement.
{"material": "amorphous Ta₈₄Zr₁₆ oxide", "nominal_atomic_percent": {"O": 70.76, "Ta": 24.56, "Zr": 4.68}, "how_its_cells_were_made": "The learned potential PET-MAD-S 1.6 cooled 6 melts of about 98 atoms (starting temperature 4200 to 4500 K) at 92 to 99 K/ps, with its pressure corrected to DFT's, to 45% of their starting temperature, and then to 300 K in a few ps. VASP, in r²SCAN+rVV10 without spin, then relaxed each glass's atoms and volume at 0 K. Springs kept the hot anions from pairing. So fast a quench leaves more disorder than a real glass has, and the composition may really crystallise or unmix.", "cells": 6, "density": {"method": "The volume that VASP's r²SCAN+rVV10 gave after the learned potential's quench.", "known_error": "It was 4% from the measured density (root mean square) in 45 oxide glasses and dense films.", "g_per_cm3": 7.3}, "thermal_conductivity": {"method": "Calculated by the harmonic theory of Allen and Feldman, in r²SCAN+rVV10 without spin, by our plane-wave PAW DFT code. That relaxed each cell's atoms again at its volume, to 0.003 eV/Å, and found its force constants by perturbation theory, at 500 eV and Γ. They were interpolated to 4×4×4 wavevectors, with the long-ranged forces of the Born charges. A mode's diffusivity sums its couplings to the others by the heat flux, and we gave that sum's delta function a Gaussian's standard deviation of 1.1 to 1.2 meV, which is four spacings of the lower half of the modes. The modes have Bose–Einstein statistics, and the structure is frozen at every temperature. Anharmonicity, the long free paths of sound waves, any electrons' heat and a film's interfaces are left out.", "known_error": "It usually reads low, and it failed its check on films. For about 55 bulk oxide glasses at room temperature, it gave a median 0.8 of the measured value, and 0.65 to 1.1 for eight in ten. About a quarter of those were measured as diffusivities, which we multiplied by our own heat capacities. For 19 oxide and nitride films the median was 0.8 too, but that range was 0.5 to 1.6, and it predicted the changes between one laboratory's films no better than assuming none. In–Zn and In–Ga–Zn oxides read 0.45 to 0.75, and no oxide of Hf or Zr could be checked. Other temperatures are nearly unchecked, and the cold values can be much lower still, as Si₃N₄'s was at 100 K.", "numerical_tests": "In tests on three to fourteen oxide cells each, other k-points, a higher cutoff or HSE06 moved the value at 300 K by under 2%. Twice the atoms moved Al₂O₃'s by 2%, and SiO₂'s by −1 ± 8%. VASP's force constants, with our own sum, agreed within 3% in two cells.", "cautions": ["Some of these results are doubtful; see the notes after them."], "at_300_k_w_per_m_k": 0.712, "its_standard_error_over_the_cells": 0.02, "by_cell_at_300_k_w_per_m_k": {"1": 0.749, "2": 0.747, "3": 0.637, "4": 0.726, "5": 0.752, "6": 0.663}, "thermal_diffusivity_at_300_k_mm2_per_s": 0.317, "by_temperature_w_per_m_k": {"100 K": 0.372, "150 K": 0.5, "200 K": 0.593, "250 K": 0.661, "300 K": 0.712, "400 K": 0.779, "500 K": 0.819, "600 K": 0.844}, "notes_on_the_results": {"cautions": ["In cell 2, some interpolated modes away from Γ are imaginary, and are left out."]}}, "minimum_thermal_conductivity": {"method": "Cahill and Pohl's formula, for comparison, with the speeds of sound from Voigt's averages of VASP's r²SCAN+rVV10 elastic constants. For those a learned potential proposed how the ions follow a strain.", "known_error": "For about 75 oxides and nitrides, the value at 300 K was a median 1.0 times the measured one, and 0.7 to 1.6 for eight in ten. Such cells' Young's moduli average about a fifth under the measured ones, so the speeds are probably a tenth low.", "longitudinal_and_transverse_speeds_km_per_s": [4.1, 2.25], "at_300_k_w_per_m_k": 0.78, "at_high_temperature_w_per_m_k": 0.84}, "thermodynamics": {"method": "Our harmonic sums over the same r²SCAN+rVV10 modes of our DFT code, at constant volume.", "known_error": "They weren't checked against measurements. They leave out anharmonicity, expansion, the glass transition and the configurational entropy.", "heat_capacity_j_per_g_k": {"100 K": 0.132, "150 K": 0.195, "200 K": 0.243, "250 K": 0.28, "300 K": 0.307, "400 K": 0.344, "500 K": 0.366, "600 K": 0.379}, "vibrational_entropy_at_300_k_j_per_k_and_mole_of_atoms": 20.2, "zero_point_energy_mev_per_atom": 71.4}, "vibrations": {"method": "Our sums over the same harmonic r²SCAN+rVV10 modes and Allen–Feldman diffusivities of our DFT code, with the cells pooled. A participation ratio is 1 where all atoms share a mode's energy equally.", "known_error": "They weren't checked against measurements. In four cells of various glasses, VASP's wavenumbers agreed within about 5 cm⁻¹ (root mean square). So small a cell describes the lowest band poorly, and overstates a localised mode's participation ratio.", "columns": ["per cent of the modes", "their mean diffusivity in mm²/s", "per cent of the conductivity at 300 K", "their mean participation ratio at Γ", "per cent of the infrared intensity at Γ, by the Born charges of every cell"], "by_wavenumber_per_cm": {"0 to 100": [11.0, 0.518, 24.0, 0.25, 0.6], "100 to 200": [17.4, 0.344, 24.6, 0.35, 4.2], "200 to 300": [16.4, 0.297, 18.5, 0.39, 13.5], "300 to 400": [13.9, 0.279, 13.2, 0.36, 14.7], "400 to 500": [12.2, 0.206, 7.4, 0.27, 12.1], "500 to 600": [7.6, 0.198, 3.8, 0.17, 17.0], "600 to 700": [8.4, 0.244, 4.1, 0.21, 22.1], "700 to 800": [4.2, 0.228, 1.6, 0.2, 9.1], "800 to 900": [4.5, 0.361, 2.0, 0.23, 4.1], "900 to 1000": [3.8, 0.217, 0.8, 0.15, 2.4], "1000 to 1100": [0.4, 0.035, 0.0, 0.06, 0.2]}}, "dielectric_response": {"method": "Perturbation theory in r²SCAN+rVV10 by our DFT code, on a shifted 2×2×2 mesh, with the ions' part from the harmonic modes at Γ. One soft mode can dominate that part in a cell, so these are medians over every cell.", "known_error": "These weren't themselves checked against measurements. In 356 oxide cells both constants were a median 2% above those of a method in VASP, whose static constant erred by about 25% against measured oxides. That one was 1.6 to 1.8 times too high for five of nine films with much La or Zr, and only 0.4 to 0.6 of the four highest measured constants, those of Nb₂O₅, SrTa₂O₆, LaLuO₃ and a bismuth borate.", "electronic_dielectric_constant": 4.41, "static_dielectric_constant": 18.9, "mean_born_charges_e": {"O": -2.5, "Ta": 6.11, "Zr": 5.55}}, "run_times": ["r²SCAN+rVV10 relaxation, perturbation theory with a field and Allen–Feldman sums in our DFT code, 6 runs (96 to 99 atoms): 479 to 615 s each on 16 vCPUs (AMD EPYC)."]}